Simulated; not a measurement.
{"formula": "Pd", "space_group": "Fm-3m", "property": "sound speeds, the Debye temperature, and rough estimates of the thermal conductivity", "method": {"name": "Christoffel's equation for sound, starting from the crystal as relaxed in BEEF-vdW", "program": "VASP 6.6.1", "run_in": "BEEF-vdW", "by_quantity": ["Debye temperature, longitudinal speed of sound, transverse speed of sound: BEEF-vdW, from the elastic constants"], "in_general": "The elastic constants, from strained cells in the ground state's own method, give the speeds and the Debye temperature. Cahill's model gives the conductivity of a glass, and Slack's formula a rough one for the crystal, with no scattering calculated and the anharmonicity guessed from Poisson's ratio. In our test on 51 measured crystals, with r²SCAN's elastic constants, Slack's was typically off by a factor of 2.6, either way. The ground state's own program gives the stresses. Our own scripts fit the elastic constants to them, and apply the published formulas."}, "structure": {"cell": {"a": 3.987}, "sites": [["Pd", "4a", 0, 0, 0]], "relaxed_in": "BEEF-vdW", "starting_structure": "a measured one from the Crystallography Open Database"}, "values": {"longitudinal_sound_speed_of_a_polycrystal_in_km/s": 4.31, "shear_sound_speed_of_a_polycrystal_in_km/s": 2.05, "Debye_mean_of_the_sound_speeds_in_km/s": 2.27, "highest_sound_speed_in_any_direction_in_km/s": 4.59, "lowest_sound_speed_in_any_direction_in_km/s": 1.55, "acoustic_impedance_of_a_polycrystal_in_MRayl": 48.0, "Debye_temperature_from_the_elastic_constants_in_K": 269, "least_lattice_thermal_conductivity_at_300_K_by_Cahill's_model_in_W/(m_K)": 0.69, "lattice_thermal_conductivity_at_300_K_by_Slack's_formula_in_W/(m_K)": null}, "notes_on_the_results": {"notes": ["Sound, from the elastic constants by VASP's BEEF-vdW: in a polycrystal 4.31 km/s lengthwise and 2.05 in shear, from a bulk modulus of 145 GPa, a shear modulus of 46.7 GPa and a density of 11.15 g/cm³. Its acoustic impedance is 48.0 MRayl.", "The three waves' speeds in km/s are 4.02, 2.46 and 2.46 along a. Over all directions they range from 1.55 to 4.59.", "Debye temperature: 269 K, from a mean speed of 2.27 km/s, which is over the single crystal's directions and weights the slowest waves most.", "Cahill's model gives 0.69 W/(m K) at 300 K for the conductivity that its lattice would have as a glass, which is roughly the least that it could have.", "In BEEF-vdW it is a metal, whose electrons carry and scatter heat, so Slack's estimate is left out."]}, "run_times": {"this_calculation": ["The learned potential PET-OMat, finite-difference Hessian to precondition DFT's relaxation, 3 runs (1 atom): 1 s each on 4 vCPUs (AMD EPYC), summing to 3 s.", "VASP, BEEF-vdW relaxation in a fixed cell for the elastic constants, 3 runs (1 atom, 29×29×29 k-mesh, spin-polarised, 1 step): 58 s to 2.6 min each on 16 vCPUs (AMD EPYC), summing to 5.8 min.", "Together these used 92 vCPU-minutes."]}}